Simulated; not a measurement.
{"formula": "MgCd2S3", "space_group": "Imm2", "property": "point defect", "of": {"defect": "Mg on Cd's site"}, "method": {"name": "r²SCAN supercell at one k-point, searched from several starting structures in PBEsol, corrected for its size, and set against HSE06's band edges", "program": "VASP 6.6.1, with our DFT code for the band edges and the permittivity, and pydefect 0.10.1 for the correction", "known_error": "This sort of defect wasn't checked systematically, but donors' levels deeper than 0.1 eV were 0.4 eV from measured ones on average, and anion vacancies' 0.6 eV; formation energies were 0.5 eV off for Schottky and Frenkel pairs, nearly all in halides, and a like calculation of neutral oxygen vacancies was 0.8 eV off."}, "notes": ["Charges from +2 to −2 were calculated, in a supercell of 48 atoms whose images lie 10.1 Å apart. There, at one mean-value k-point, away from Γ, VASP relaxed 16 defect structures with PBEsol, and then, with r²SCAN, the best at each charge that the defect held. A relaxation stops, often at its first step in the second functional, once it is predicted to gain under 4 meV more in the first or 8 meV in the second, and that gain is counted. One that runs out of steps may have up to 50 meV left. The size correction (after Kumagai and Oba) uses a static permittivity of 7.9 to 8.0 by axis.", "An electron that might trap itself beside it wasn't sought. Only the nearest neighbours are listed, so longer bonds may be left out. HSE06 often makes so wide a gap too narrow, by a few tenths of an eV or, in the widest, by over 2 eV, so levels may lie further from one edge or both than is given, and one just inside the true gap may be missed. The edges' error also passes into the formation energies of charged states, and of those with a shallow or localised carrier.", "The remaining notes are on the crystal's structure and ground state.", "The gap in r²SCAN is typically 20 to 30% too narrow, by our tests."], "caution": "Some of these results are doubtful; see the notes after them.", "structure": {"cell": {"a": 4.107, "b": 12.308, "c": 5.796}, "sites": [["Mg", "2a", 0, 0, 0], ["Cd", "4d", 0, 0.3347, 0.0031], ["S", "2b", 0, 0.5, 0.2676], ["S", "4d", 0, 0.162, 0.2444]], "relaxed_in": "r²SCAN", "starting_structure": "a calculated one from the Alexandria database"}, "values": {"host_band_gap_eV": 2.78, "stable_charges": [0], "transition_levels": [], "formation_energy_with_fermi_level_at_valence_band_top_eV": {"+2": 0.69, "0": 0.03}, "formation_energy_with_fermi_level_in_mid_gap_eV": 0.03, "growth_for_these_energies": {"favours_the_defect": "most", "chemical_potentials_from_elements_at_0_K_eV": {"Mg": -1.74, "Cd": 0.0}, "in_equilibrium_with": ["the phases into which the crystal would decompose, in its place", "solid CdS from the Materials Project", "solid MgS from the Materials Project"]}}, "ground_state": {"method": "r²SCAN", "program": "our DFT code", "energy_above_hull_meV_per_atom": 12, "magnetic_order": "none"}, "notes_on_the_results": {"notes": ["Aligned by the mean electrostatic potential, HSE06's valence-band top lies 0.40 eV below r²SCAN's, and its conduction-band bottom 0.14 eV above r²SCAN's, whose gap is 2.24 eV with the supercell's settings. Unless it is said below, a deep level stays put while those edges move, so its depth changes by that edge's shift.", "The defect is neutral at every Fermi level, with no level in the gap. No positive state was found to be stable in the gap (though the crossing (+2/0) lies only 0.33 eV inside the valence band).", "At a charge of 0, it has 4 S at 2.48 Å, where Cd had 4 S at 2.54 Å.", "At a charge of +2 it or the atoms near it can rearrange, but the best such structure that was found misses being stable by 0.66 eV where it comes nearest: it has 4 S at 2.35 to 2.50 Å, where Cd had 4 S at 2.54 Å, and lies 0.4 Å off the site, and 2 S atoms have moved 1.0 to 1.2 Å off their sites, and two S have formed a bond of 2.13 Å.", "These energies put the crystal 12 meV per atom above its competing phases of other formulas, which is within the functional's error, so it is taken as level with them, which narrows the chemical potentials' range or fixes them.", "Another form of this crystal is 5 meV per atom lower, so this one may be unstable to a distortion that this supercell can't hold."]}, "run_times": {"this_property": ["Our DFT code, r²SCAN single point (6 atoms, 64 k-points): 7 s on 4 vCPUs (AMD EPYC).", "Our DFT code, HSE06 single point (6 atoms, 72 k-points): 27 s on 16 vCPUs (AMD EPYC).", "Our DFT code, r²SCAN single point with band energies (6 atoms, 135 k-points, bands at 4 k-points): 7 s on 4 vCPUs (AMD EPYC).", "Our DFT code, r²SCAN DFPT Γ-point phonons, permittivity and Born charges with their ground state (6 atoms, 120 k-points, further k-points of its own for the field's response): 30 s on 16 vCPUs (AMD EPYC).", "pydefect, finite-size charge corrections, 16 runs: 2 to 3 s each on 4 vCPUs (AMD EPYC), summing to 35 s.", "Its runs, timed or not, include those on the perfect crystal, and any on an element, but not those behind its hull of competing phases."]}}